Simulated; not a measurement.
{"formula": "Li(H2SeO3)(HSeO3)", "space_group": "Pc", "property": "dielectric response", "method": {"name": "r²SCAN perturbation theory, at 0 K", "program": "dft"}, "notes": ["Any group that turns in the real crystal, and would add to the static permittivity, is held here in one orientation.", "The indices and the reflectance, at normal incidence, hold well below the gap and above the vibrations, and the polarisability is by Clausius and Mossotti's relation. A single permittivity is a mean over directions, and the single index and the reflectance follow from the mean electronic permittivity. The principal indices are listed lowest first, and the birefringence is their spread.", "Tensors have x along a and y in the plane of a and b, and a Born tensor is that of the atom at its site's listed position, with a row for each direction of the field. An element's sites are numbered in the structure's order.", "The listed frequencies are harmonic, at Γ and transverse, with each degenerate set given once. Stability away from Γ wasn't calculated.", "The static permittivity is for a cell that keeps its shape, so it leaves out any part from a piezoelectric strain.", "The remaining notes are on the crystal's structure and ground state.", "The gap in r²SCAN is typically 20 to 30% too narrow, by our tests."], "caution": "Some of these results are doubtful; see the notes after them.", "values": {"static_permittivity": 7.1, "electronic_permittivity": 2.97, "ionic_permittivity": 4.13, "refractive_index": 1.72, "principal_refractive_indices": [1.698, 1.723, 1.753], "birefringence": 0.055, "reflectance_below_the_gap": 0.071, "electronic_polarisability_Å3_per_formula_unit": 12.3, "static_permittivity_tensor": [[7.03, 0, 0.82], [0, 6.45, 0], [0.82, 0, 7.81]], "electronic_permittivity_tensor": [[2.97, 0, -0.02], [0, 2.88, 0], [-0.02, 0, 3.07]], "born_charges_e": [{"site": "Li", "mean": 1.23, "tensor": [[1.38, -0.03, 0.11], [-0.15, 1.22, 0.13], [-0.03, -0.15, 1.11]]}, {"site": "H1", "mean": 0.83, "tensor": [[0.44, -0.47, 0.5], [-0.15, 0.8, -0.74], [0.13, -0.97, 1.25]]}, {"site": "H2", "mean": 0.69, "tensor": [[0.53, 0.17, -0.9], [0.07, 0.49, -0.39], [-0.31, -0.19, 1.06]]}, {"site": "H3", "mean": 0.82, "tensor": [[0.36, -0.38, 0.6], [-0.04, 0.8, -0.72], [0.19, -0.89, 1.3]]}, {"site": "Se1", "mean": 2.7, "tensor": [[2.87, 0.11, -0.3], [0.25, 2.58, 0.53], [-0.3, 0.67, 2.64]]}, {"site": "Se2", "mean": 2.77, "tensor": [[2.97, 0.04, 0.11], [0.14, 2.44, 0.61], [0.19, 0.56, 2.88]]}, {"site": "O1", "mean": -1.58, "tensor": [[-1.04, 0.09, -0.38], [-0.04, -1.38, -0.5], [-0.12, 0, -2.34]]}, {"site": "O2", "mean": -1.6, "tensor": [[-1.37, 0.81, -0.16], [0.45, -1.8, 0.19], [0.17, -0.16, -1.63]]}, {"site": "O3", "mean": -1.47, "tensor": [[-1.88, -0.84, 0.62], [-0.33, -1.23, 0.22], [0.11, 0.12, -1.31]]}, {"site": "O4", "mean": -1.42, "tensor": [[-1.85, -0.77, 0.85], [-0.37, -1.18, 0.35], [0.2, 0.12, -1.24]]}, {"site": "O5", "mean": -1.47, "tensor": [[-1.37, 0.89, -0.38], [0.39, -1.54, 0.35], [0.05, 0.17, -1.49]]}, {"site": "O6", "mean": -1.49, "tensor": [[-1.03, 0.16, -0.67], [-0.11, -1.2, -0.3], [-0.3, 0.26, -2.24]]}], "infrared_active_frequencies_cm-1": [60, 83, 85, 94, 106, 109, 110, 113, 124, 129, 133, 156, 159, 167, 177, 182, 205, 228, 231, 239, 240, 263, 263, 296, 306, 316, 323, 342, 345, 346, 352, 359, 366, 369, 390, 434, 438, 452, 455, 597, 597, 647, 660, 668, 676, 677, 696, 749, 759, 804, 819, 859, 860, 944, 944, 983, 990, 1148, 1154, 1279, 1282, 1329, 1334, 2465, 2481, 2560, 2581, 3224, 3224], "permittivity_that_each_adds": [0.0, 0.01, 0.09, 0.01, 0.05, 0.01, 0.11, 0.0, 0.17, 0.07, 0.0, 0.01, 0.0, 0.03, 0.17, 0.06, 0.11, 0.21, 0.58, 0.1, 0.15, 0.04, 0.28, 0.05, 0.04, 0.0, 0.1, 0.03, 0.22, 0.04, 0.12, 0.01, 0.06, 0.02, 0.01, 0.07, 0.15, 0.02, 0.12, 0.08, 0.02, 0.01, 0.02, 0.02, 0.06, 0.0, 0.03, 0.08, 0.09, 0.07, 0.0, 0.01, 0.04, 0.02, 0.0, 0.0, 0.03, 0.01, 0.0, 0.0, 0.01, 0.01, 0.0, 0.0, 0.0, 0.04, 0.11, 0.03, 0.0], "other_optical_frequencies_cm-1": [], "highest_polar_longitudinal_frequency_cm-1": 3276}, "measured": ["Measured: static permittivity 29 (298 K, at 10 kHz).", "Measured: static permittivity 13 (298 K, component eps11)."], "structure": {"cell": {"a": 5.46, "b": 7.935, "c": 7.137, "beta": 122.91}, "sites": [["Li", "2a", 0, 0.2395, 0], ["H", "2a", 0.0072, 0.392, 0.6063], ["H", "2a", 0.4996, 0.2269, 0.5605], ["H", "2a", 0.9039, 0.1485, 0.3317], ["Se", "2a", 0.33, 0.1008, 0.7752], ["Se", "2a", 0.6149, 0.3935, 0.2282], ["O", "2a", 0.0764, 0.0247, 0.5226], ["O", "2a", 0.171, 0.2724, 0.8038], ["O", "2a", 0.4164, 0.2904, 0.3009], ["O", "2a", 0.5792, 0.2045, 0.7204], ["O", "2a", 0.8094, 0.2291, 0.1973], ["O", "2a", 0.9015, 0.4801, 0.4811]], "relaxed_in": "r²SCAN", "starting_structure": "a measured one, of the deuterated compound, from the Crystallography Open Database"}, "ground_state": {"method": "r²SCAN", "program": "dft", "energy_above_hull_meV_per_atom": 0, "magnetic_order": "none"}, "notes_on_the_results": {"notes": ["Of the 4.13 that the ions add to the mean permittivity, 0.58 comes from the vibration at 231 cm⁻¹ (kinetic energy 69% O and 19% Li). The lowest vibration that adds 0.1 or more is at 110 cm⁻¹ (57% O and 41% Se), and adds 0.11. The polar vibrations' mean frequency, weighted by what each adds and taken over inverse squares, is 216 cm⁻¹.", "The lowest optical vibration's kinetic energy is 56% Se and 41% O, and the highest one's 94% H.", "A proton lies in a short hydrogen bond, which harmonic vibrations describe poorly."], "on_the_method": {"known_error": "In our tests against measurements, in r²SCAN, electronic permittivities of main-group and closed-shell compounds were typically 4% too high (65 crystals), and static ones under 20 were 4% off (85, mostly measured at room temperature), but no tested crystal was molecular or hydrogen-bonded."}}, "run_times": {"this_property": ["r²SCAN DFPT Γ-point phonons, permittivity and Born charges with their ground state (24 atoms, 40 k-points, further k-points of its own for the field's response): 51 s on 16 vCPUs (AMD EPYC)."]}}